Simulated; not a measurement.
{"step": "CH3NH* → CH3* + NH*", "face": "NiAl(100)", "about": "Part of a network of reactions for the thermal atomic layer deposition of NiAl on itself. The slab was cut from the crystal at rev-vdW-DF2's lattice (a = 2.881 Å), and is 8.6 Å thick, with its lowest 57% of atoms held and Al outermost. In rev-vdW-DF2 its surface energy is 26% above that of the lowest face that was tried, (110), at chemical potentials midway between those of the film's equilibria with its two neighbouring solids. In rev-vdW-DF2's tests of this slab with Cl, CO and an adatom, a finer k-mesh than the energies' moved an energy of adsorption by up to 0.02 eV (1.4%), a wider cell (where the site was the same) by 0.007 eV (0.4%), and more held layers by 0.03 eV (1.9%), where the percentages are of those energies' mean size.", "method": "Plane-wave PAW DFT in our DFT code. rev-vdW-DF2 made the structures and vibrations, from starts that learned potentials proposed, and r²SCAN+rVV10, optB88-vdW and RPBE are single points on those structures. optB88-vdW is close kin to rev-vdW-DF2, so their agreement shows little, and RPBE has no dispersion, so it binds large fragments too weakly. A star marks what is adsorbed. Each fragment is alone in its cell on a clean face, where a film that grows is crowded and rough. Energies are electronic, with no zero-point energy unless they say so. The slab is Al48Ni36, with its lowest 48 atoms held, in a cell of 1.00 nm² by 25 Å, with a dipole correction. Its k-mesh is 2×2 shifted for structures and 3×3 shifted for energies, which are extrapolated from a Gaussian smearing of 0.2 eV. Each energy had a search for lower electronic states. rev-vdW-DF2's also tested for a magnet, and the other methods have spin only where it found one. Wavenumbers are with the slab held still, so by the reduced mass the stretch of a bond to one of its atoms is too low, by up to about half where that atom is much the lighter. Reactants and products are each at their lowest found, and apart, from runs that aren't among those timed here. Atoms count as bonded within 1.22 times the sum of their covalent radii plus 0.1 Å, and hollows of different stacking aren't told apart.", "search": "The learned potential PET-MAD began 18 scans and 40 guesses with the bonds half made, and refined the lowest, which it also tried at 24 other places. Another learned potential climbed from 32 copies of the lowest tops. DFT tried 3 of the lowest paths, and a lower one may exist. Moves between sites and conformers are taken to be faster than the step. One calculator jumped between all these structures, which is the likely cause of any warning on its trajectory's energy.", "known_errors": ["Against 15 barriers of small molecules on Ru, Rh, Ir and NiAl, derived from measurements (three are those of functionals that match molecular beams, one of them RPBE), the mean absolute error was 0.41 eV (46% of the mean size) in rev-vdW-DF2, 0.50 (55%) in r²SCAN+rVV10, 0.35 (39%) in optB88-vdW and 0.16 (18%) in RPBE. On average rev-vdW-DF2 put the 7 from the gas 0.56 eV (77%) too low, the 5 splittings on the surface 0.29 eV (31%) too low and the 3 recombinations 0.28 eV (22%) too high. In rev-vdW-DF2, 29 differences between them of over 0.2 eV (0.87 on average) were 58% off, and 86% had the right sign. So rev-vdW-DF2 missed our pass mark (0.2 eV and 25%, with differences under 50% off and 85% right in sign). RPBE met it. Trends between faces are barely tested. No measured case had a halogen, a precursor or a large ligand, or was on Mo or a silicide.", "A random 162 steps were searched again on PET-MAD alone, about three times as hard and from another seed. In rev-vdW-DF2 its top was over 0.1 eV lower (about 14% of a typical barrier) in 24, and that much higher in 11. Only 10 of the lower ones were converged saddles that lead to the products, and those were at most 0.5 eV lower.", "As a test of the program alone, VASP made r²SCAN+rVV10 single points on the same structures for 1099 steps of smaller fragments without spin. Its barriers differed from our DFT code's by a mean 0.004 eV (0.6% of their mean size), and by at most 0.03."], "outcome": "The top is a saddle that was converged on DFT's forces, with a negative curvature along its mode. DFT relaxations from its two sides gave the structures before and after it. Those could stop at 0.05 eV/Å, so either may be a shelf and no true minimum.", "top_above_the_reactants_eV": {"rev-vdW-DF2": 2.15, "r²SCAN+rVV10": 2.31, "optB88-vdW": 2.1, "RPBE": 2.18, "range": "0.21 eV, 10% of their mean size (0.21 eV without RPBE)"}, "reaction_energy_eV": {"rev-vdW-DF2": -0.37, "r²SCAN+rVV10": -0.35, "optB88-vdW": -0.52, "RPBE": -0.36, "range": "0.17 eV, 43% of their mean size (0.17 eV without RPBE)", "signs": "agree"}, "rates": {"about": "By transition-state theory, at kT/h over the highest in free energy of the top and the two sides, with no tunnelling, diffusion or count of equivalent paths. Where two fragments meet, a constant is per site, and is to be multiplied by both coverages. The adsorbate's atoms vibrate harmonically on a rigid slab, with imaginary modes and those under 50 cm⁻¹ raised to that, which understates the entropy of what is loosely bound.", "°C": [200, 300, 400], "forward": {"rev-vdW-DF2_zero_point_change_to_the_top_eV": -0.17, "rev-vdW-DF2_prefactor_over_the_top_at_300_°C_per_s": "3.7e+13", "log10_rate_constant_per_s": {"rev-vdW-DF2": [-7.7, -3.9, -1.2], "r²SCAN+rVV10": [-9.3, -5.2, -2.3], "optB88-vdW": [-7.2, -3.4, -0.8], "RPBE": [-7.9, -4.1, -1.3], "range": [2.1, 1.8, 1.5], "range_without_RPBE": [2.1, 1.8, 1.5]}}, "backward": {"rev-vdW-DF2_zero_point_change_to_the_top_eV": -0.03, "rev-vdW-DF2_prefactor_over_the_top_at_300_°C_per_s": "5.3e+12", "log10_rate_constant_per_s": {"rev-vdW-DF2": [-13.9, -9.2, -5.9], "r²SCAN+rVV10": [-15.3, -10.4, -6.9], "optB88-vdW": [-14.9, -10.1, -6.7], "RPBE": [-14.0, -9.3, -6.0], "range": [1.4, 1.2, 1.0], "range_without_RPBE": [1.4, 1.2, 1.0]}}}, "in_rev-vdW-DF2": {"apart": {"CH3NH*": "N to 2 Al", "CH3*": "C to 1 Al", "NH*": "N to 3 Al"}, "along_the_path": {"before": {"eV_against_the_top_on_the_structures_mesh": -2.14, "parting_C1–N5_Å": 1.48, "bonded": "N to 2 Al"}, "top": {"eV_against_the_top_on_the_structures_mesh": 0.0, "parting_C1–N5_Å": 2.16, "bonded": "N to 2 Al"}, "after": {"eV_against_the_top_on_the_structures_mesh": -2.37, "parting_C1–N5_Å": 3.38, "bonded": "C to 1 Al; N to 2 Al"}}, "at_the_top": {"bonds_to_the_slab_Å": {"N5–Al(s)": [1.9, 1.93]}, "own_bonds_Å": {"C1–H2": 1.09, "C1–H3": 1.09, "C1–H4": 1.1, "N5–H6": 1.03}, "bader_charge_e": -1.35, "bader_charges_e": {"C1": -0.14, "H2": 0.03, "H3": 0.03, "H4": -0.02, "N5": -1.59, "H6": 0.34}, "work_function_eV": {"clean": 4.22, "with_it": 3.87}, "largest_move_of_a_slab_atom_Å": 0.16, "wavenumbers_cm-1": "609i 85 102 149 209 398 445 598 675 730 835 1014 1361 1379 2904 3043 3125 3334", "structure_Å": "C1 0.00 0.00 2.51; H2 0.87 0.19 3.14; H3 -0.65 -0.80 2.85; H4 -0.57 0.93 2.36; N5 1.28 -1.34 1.40; H6 1.80 -1.67 2.23; Al(s) 2.18 -0.38 0.03; Al(s) 0.63 -2.60 0.08"}}, "run_times": ["a search for a fragment's poses with the learned potential PET-MAD (90 atoms): 161 s on 16 vCPUs (Intel Xeon).", "a search for a step's saddles with the learned potential PET-MAD (90 atoms): 1,252 s on 16 vCPUs (AMD EPYC).", "rev-vdW-DF2 search for a saddle and its ends in our DFT code, with the learned potential PET-MAD choosing the steps, 2 runs (90 atoms): 569 to 930 s each on 16 vCPUs (AMD EPYC, Intel Xeon).", "rev-vdW-DF2 relaxation of a slab in our DFT code (84 atoms): 53 s on 16 vCPUs (Intel Xeon).", "rev-vdW-DF2 single point on a slab in our DFT code, with a search for lower electronic states, 3 runs (84 to 90 atoms): 25 to 516 s each on 16 vCPUs (AMD EPYC, Intel Xeon).", "r²SCAN+rVV10 single point on a slab in our DFT code, with a search for lower electronic states, 2 runs (84 to 90 atoms): 214 to 414 s each on 16 vCPUs (Intel Xeon).", "optB88-vdW single point on a slab in our DFT code, with a search for lower electronic states, 2 runs (84 to 90 atoms): 37 to 94 s each on 16 vCPUs (AMD EPYC, Intel Xeon).", "RPBE single point on a slab in our DFT code, with a search for lower electronic states, 2 runs (84 to 90 atoms): 33 to 58 s each on 16 vCPUs (AMD EPYC, Intel Xeon).", "searches for saddles and their ends with a learned potential, and not DFT (90 atoms): 36 s on one shared H100.", "rev-vdW-DF2 force constants of an adsorbate by finite differences in our DFT code (90 atoms): 376 s on 16 vCPUs (AMD EPYC)."]}